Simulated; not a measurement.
{"fragment": "Co(EtCp)2", "formula": "CoC14H18", "covered_by": "Co*, 9 in the cell, or 6.1 a nm²", "abbreviations": {"EtCp": "ethylcyclopentadienyl, C7H9"}, "face": "CoSi₂(111)", "about": "Part of a network of reactions for the thermal atomic layer deposition of CoSi2 on itself. The slab was cut from the crystal at rev-vdW-DF2's lattice (a = 5.349 Å), and is 10.7 Å thick, with its lowest 50% of atoms held and Si outermost. In rev-vdW-DF2 it had the lowest surface energy of 18 endings of 9 low-index faces that aren't polar, each in its smallest cell, at chemical potentials midway between those of the film's equilibria with its two neighbouring solids. In rev-vdW-DF2's tests of this slab with Cl, CO and an adatom, a finer k-mesh than the energies' moved an energy of adsorption by up to 0.02 eV (1.6%), a wider cell (where the site was the same) by 0.01 eV (1.2%), and more held layers by 0.09 eV (7.5%), where the percentages are of those energies' mean size.", "method": "Plane-wave PAW DFT in our DFT code. rev-vdW-DF2 made the structures and vibrations, from starts that learned potentials proposed, and r²SCAN+rVV10, optB88-vdW and RPBE are single points on those structures. optB88-vdW is close kin to rev-vdW-DF2, so their agreement shows little. RPBE has no dispersion, so it binds large fragments too weakly, to the slab and to each other. A star marks what is adsorbed. Energies are electronic, with no zero-point energy unless they say so. PET-MAD ran with D3 dispersion. The slab is Co48Si96, with its lowest 72 atoms held, in a cell of 1.49 nm² by 30 Å, with a dipole correction. Its k-mesh is 2×2 shifted for structures and 3×3 shifted for energies, which are extrapolated from a Gaussian smearing of 0.2 eV. Each energy had a search for lower electronic states. rev-vdW-DF2's also tested for a magnet, and the other methods have spin only where it found one. But r²SCAN+rVV10, which favours magnets, was tried with spin on this layer in any case. In a bond or a structure the slab's atoms are marked (s) and the layer's (l), and z is from the slab's highest atom under the layer alone. Atoms count as bonded within 1.22 times the sum of their covalent radii plus 0.1 Å, and hollows of different stacking aren't told apart. Wavenumbers are with the slab held still, so by the reduced mass the stretch of a bond to one of its atoms is too low, by up to about half where that atom is much the lighter. The layer is held still too, so the stretch of a heavy atom's bond to one of its light atoms can be several times too low. The layer serves as the surface. Its atoms stay near their places in the lowest arrangement found in which all touch the slab, and none of the slab's moves by over about 1.8 Å. Each energy is taken against that layer alone. Whatever the equation names is added to the whole layer. Whether such a layer would form, or last at a process's temperature, isn't tested here.", "the_layer_alone_in_rev-vdW-DF2": {"copies_by_their_bonds": {"Co to 3 Co and 4 Si": 9}}, "known_errors": ["Against 9 binding energies of H, O and small molecules on Ru, Rh and Ir, derived from measurements, the mean absolute error was 0.33 eV (29% of the mean size) in rev-vdW-DF2, 0.49 (43%) in r²SCAN+rVV10, 0.33 (29%) in optB88-vdW and 0.29 (25%) in RPBE. In rev-vdW-DF2, all of them were too strong. RPBE's error is mostly that of NH₃ and two alkanes, which it binds too weakly or not at all. In rev-vdW-DF2, 7 differences between them of over 0.2 eV (0.61 on average) were 25% off, and 100% had the right sign. So rev-vdW-DF2 missed our pass mark (0.2 eV and 25%, with differences under 50% off and 85% right in sign). Trends between faces are barely tested. No measured case had a halogen, a precursor or a large ligand, or was on Mo or a compound.", "In all 26 whole reactions that were checked against tabulated enthalpies (of metal halides, carbonyls and RuO₄), all four methods put the way from the gaseous precursor to the film too far uphill, by a mean 1.6 to 1.9 eV a molecule (47% to 57% of the mean size). Their spread doesn't show this error, and how it's shared among the steps is unknown.", "That check is of clean faces. Among spectators only two values were checked, water's binding among O on Ru and CO's barrier to burning among O on Rh (with 0.44 of a layer, against the measured 0.5), and the mean absolute error was 0.18 eV (20% of the mean size) in rev-vdW-DF2, 0.33 (37%) in r²SCAN+rVV10, 0.18 (21%) in optB88-vdW and 0.27 (30%) in RPBE. These are too few for a pass.", "A lower arrangement may exist. A fragment that is no step's reactant has seldom had such a start.", "Of 161 random states and tops on covered faces, a search twice as long from another seed found one lower by over 0.1 eV for 29 (18%), by 1.12 eV at most, and only a higher one for 25. It found one for 1 of the 2 that had none.", "In 14 random cases with no spin in the narrower cells, VASP's r²SCAN+rVV10 gave the saddles' heights over their two ends within 0.008 eV of this program's on average (1.0% of their mean size), and 0.04 eV at worst."], "search": "The learned potential PET-MAD relaxed 112 starts, and then 96 changes to the lowest. The starts brought the free molecule down onto the layer, so a lower form may lie behind a barrier. Another learned potential relaxed the lowest again, with more starts. DFT relaxed 4 of the proposed structures.", "reaction": "Co(EtCp)2(g) → Co(EtCp)2*", "its_energy_eV": {"covered": {"rev-vdW-DF2": -2.1, "r²SCAN+rVV10": -1.92, "optB88-vdW": -2.09, "RPBE": -0.14, "range": "1.96 eV, 125% of their mean size (0.18 eV without RPBE)", "signs": "agree"}, "clean": {"rev-vdW-DF2": -1.85, "r²SCAN+rVV10": -1.96, "optB88-vdW": -1.95, "RPBE": -0.57}}, "rise_from_the_clean_face_eV": {"rev-vdW-DF2": -0.26, "r²SCAN+rVV10": 0.04, "optB88-vdW": -0.15, "RPBE": 0.42, "range": "0.68 eV, 313% of their mean size (0.30 eV without RPBE)", "signs": "differ"}, "in_rev-vdW-DF2": {"bonded": "C to 1 Co (×4)", "bonded_on_the_clean_face": "no bond to the slab", "bonds_to_the_slab_Å": {"C10–Co(l)": [2.17], "C12–Co(l)": [2.16], "C14–Co(l)": [2.16], "C16–Co(l)": [2.16]}, "own_bonds_Å": {"C2–C6": 1.52, "C6–H7": 1.14, "Co1–C9": 2.0, "C6–C9": 1.49, "Co1–C10": 2.08, "C9–C10": 1.45, "Co1–C12": 2.1, "C10–C12": 1.48, "Co1–C14": 2.12, "C12–C14": 1.49, "Co1–C16": 2.09, "C9–C16": 1.45, "C14–C16": 1.48, "C18–C22": 1.53, "Co1–C25": 2.08, "C22–C25": 1.5, "Co1–C26": 2.04, "C25–C26": 1.44, "Co1–C28": 2.05, "C26–C28": 1.43, "Co1–C30": 2.04, "C28–C30": 1.43, "Co1–C32": 2.06, "C25–C32": 1.43, "C30–C32": 1.44}, "bader_charge_e": 0.06, "bader_charges_e": {"Co1": 0.7, "C2": 0.03, "C6": 0.06, "C9": -0.08, "C10": -0.19, "C12": -0.19, "C14": -0.19, "C16": -0.19, "C18": 0.03, "C22": 0.07, "C25": -0.08, "C26": -0.12, "C28": -0.1, "C30": -0.11, "C32": -0.11}, "work_function_eV": {"the_layer_alone": 4.77, "with_it": 3.42}, "wavenumbers_cm-1": "31 37 47 66 68 94 96 105 118 149 195 210 218 222 243 249 270 319 333 341 361 387 392 425 433 461 526 563 576 608 620 723 736 758 763 770 779 801 815 821 849 853 875 877 889 928 934 964 970 995 1007 1025 1034 1041 1041 1045 1058 1131 1172 1187 1188 1215 1243 1248 1266 1284 1297 1328 1339 1359 1361 1367 1372 1381 1408 1424 1440 1441 1449 1451 1462 2479 2910 2941 2941 2947 2948 3002 3009 3015 3016 3094 3103 3114 3121 3123 3129 3138 3148", "structure_Å": "Co1 0.00 0.00 3.92; C2 3.58 1.31 3.62; H3 3.09 1.54 4.58; H4 4.66 1.23 3.78; H5 3.42 2.16 2.94; C6 3.03 0.03 3.02; H7 3.60 -0.19 2.05; H8 3.28 -0.85 3.64; C9 1.58 0.02 2.70; C10 0.80 -1.17 2.40; H11 1.09 -2.16 2.73; C12 -0.56 -0.74 2.04; H13 -1.47 -1.34 2.15; C14 -0.58 0.74 2.03; H15 -1.49 1.32 2.15; C16 0.78 1.20 2.40; H17 1.03 2.20 2.73; C18 -3.81 -0.36 3.86; H19 -4.13 0.55 4.38; H20 -3.33 -0.05 2.92; H21 -4.71 -0.92 3.59; C22 -2.88 -1.22 4.72; H23 -3.42 -1.53 5.63; H24 -2.64 -2.16 4.19; C25 -1.60 -0.55 5.14; C26 -0.38 -1.23 5.51; H27 -0.24 -2.31 5.50; C28 0.60 -0.26 5.87; H29 1.62 -0.47 6.18; C30 0.02 1.03 5.69; H31 0.51 1.99 5.84; C32 -1.34 0.85 5.25; H33 -2.03 1.65 4.99; Co(l) 0.34 -1.76 0.36; Co(l) 0.34 1.76 0.36"}, "notes": ["Co(EtCp)2* is bound differently on the clean face (no bond to the slab), so the two faces' values are of unlike states."], "doubts": ["Some of these results are doubtful; see the notes after them."], "notes_on_the_results": {"doubts": ["Co(EtCp)2* has a moment in r²SCAN+rVV10 that differs from rev-vdW-DF2's by over 2 μB, so that energy may include the slab's own magnetism.", "Co(EtCp)2* on the clean face has no bond to the surface, but a Bader charge of +0.62 e in rev-vdW-DF2. The energy of such a transfer of charge depends on the cell's area, and these functionals tend to overstate it.", "The layer alone has a moment in r²SCAN+rVV10 that differs from rev-vdW-DF2's by over 2 μB, so that energy may include the slab's own magnetism."]}, "run_times": ["a search for a fragment's layers with the learned potential PET-MAD (179 atoms): 6,278 s on 16 vCPUs (AMD EPYC).", "anneals by molecular dynamics, and relaxations with a learned potential, and not DFT (153 atoms): 101 s on one shared H100.", "relaxations with a learned potential, and not DFT, 2 runs (153 to 186 atoms): 1 to 37 s each on one shared H100.", "rev-vdW-DF2 relaxation of a slab in our DFT code, 8 runs (153 to 186 atoms): 255 to 2,252 s each on 16 vCPUs (AMD EPYC, Intel Xeon).", "rev-vdW-DF2 single point on a slab in our DFT code, with a search for lower electronic states, 5 runs (153 to 186 atoms): 82 to 1,539 s each on 16 vCPUs (AMD EPYC, Intel Xeon).", "a search for a fragment's poses with the learned potential PET-MAD (186 atoms): 1,904 s on 16 vCPUs (AMD EPYC).", "r²SCAN+rVV10 single point on a slab in our DFT code, with a search for lower electronic states, 2 runs (153 to 186 atoms): 297 to 464 s each on 16 vCPUs (AMD EPYC).", "optB88-vdW single point on a slab in our DFT code, with a search for lower electronic states, 2 runs (153 to 186 atoms): 174 to 361 s each on 16 vCPUs (Intel Xeon).", "RPBE single point on a slab in our DFT code, with a search for lower electronic states, 2 runs (153 to 186 atoms): 249 to 279 s each on 16 vCPUs (Intel Xeon).", "r²SCAN+rVV10 single point on a slab in our DFT code, with a search for lower electronic states, 2 runs (153 to 186 atoms): 686 to 1,173 s each on 32 vCPUs (AMD EPYC).", "rev-vdW-DF2 force constants of an adsorbate by finite differences in our DFT code, 6 runs (186 atoms): 996 to 3,581 s each on 16 vCPUs (AMD EPYC, Intel Xeon)."]}